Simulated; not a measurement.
{"formula": "YHPo", "space_group": "P-6m2", "property": "refractive index and optical absorption", "method": {"name": "r²SCAN by independent particles, moved to HSE06's gap, without excitons, local fields, phonons or spin–orbit coupling", "program": "dft", "known_error": "In our tests on 54 crystals with direct gaps over 1.2 eV, it missed the refractive index measured below the gap by 3% on average, while Abbe numbers were about a quarter too high, and absorption near the edge was often only half the measured."}, "notes": ["If p, d or f levels of Po form a band edge, spin–orbit coupling mixes them, which can shrink the spread between polarisations.", "The onsets share the error of HSE06's gap. We have no test against measurement on compounds of Po or At, and in our tests on 56 of Tl, Pb or Bi, HSE06 without spin–orbit coupling missed the measured gap by 0.5 eV on average, and was usually too wide.", "The remaining notes are on the crystal's structure and ground state.", "Nearly all the compounds of Po from which the hull is built are copies of like elements' compounds, so a missing competing phase is likelier than usual.", "Without spin–orbit coupling, the gap in r²SCAN of a compound of Pb, Bi or Po can be far wider than the real one, as it is in PbTe and Bi₂Te₃.", "With spin–orbit coupling a gap in r²SCAN is usually too narrow, so it needn't be nearer the real one than the gap without."], "caution": "Some of these results are doubtful; see the notes after them.", "structure": {"cell": {"a": 4.071, "c": 4.364}, "sites": [["Y", "1a", 0, 0, 0], ["H", "1c", "1/3", "2/3", 0], ["Po", "1f", "2/3", "1/3", 0.5]], "relaxed_in": "r²SCAN", "starting_structure": "a guess, made by putting other elements into another crystal's structure, with its cell estimated from like compounds, by learned potentials and a fit to DFT's volumes"}, "values": {"refractive_index_at_long_wavelengths": 3.17, "electronic_permittivity": 10.1, "refractive_index_at_589_nm": 3.72, "refractive_index_at_589_nm_by_polarisation": {"across c": 3.64, "along c": 3.88}, "birefringence_at_long_wavelengths": 0.221, "birefringence_at_589_nm": 0.244, "abbe_number": null, "onset_of_direct_absorption_at_1_per_μm_eV": 2.19, "onset_above_band_gap_eV": 0.17, "onset_of_direct_absorption_at_10_per_μm_eV": 2.77, "direct_absorption_at_589_nm_per_μm": 0, "efficiency_of_an_ideal_solar_cell_0.5_μm_thick_by_direct_absorption_percent": 16.8}, "ground_state": {"method": "r²SCAN", "program": "dft", "energy_above_hull_meV_per_atom": 0, "magnetic_order": "none"}, "notes_on_the_results": {"notes": ["Every transition is moved up by 0.31 eV, which makes the least direct gap 2.17 eV, as in HSE06. The band gap in HSE06 is 2.02 eV, and without phonons nothing is absorbed between the two.", "The transition across r²SCAN's least direct gap, at A, is allowed: its Kane energy 2|p|²/m is 8.58 eV, as a mean over polarisations (13 across c and 0.00 along c). That is summed over the 2 transitions within about 0.03 eV of the lowest.", "Some polarisation reaches 1 per μm at 2.18 eV, and at 2.33 eV all of them do, a spread of 0.15 eV. By axis, it is first reached at 2.18 eV across c and 2.33 eV along c.", "Up to 9 eV, the mean ε₂, smoothed by 0.1 eV, has peaks of 18 at 3.2 eV, 20 at 4.4 eV and 5.8 at 7.9 eV.", "The mean index rises by 0.5041 from 656 to 486 nm, for an Abbe number of 5.4, which doesn't count, since the crystal absorbs at or near those wavelengths.", "Sunlight (AM1.5G) offers 14.1 mA/cm² above the band gap of 2.02 eV, of which a film 500 nm thick on a mirror, with no reflection at its front, absorbs 10.7 by direct transitions. With only the radiative loss of a perfect absorber with that gap, a film's efficiency would be 16.8%.", "Spin–orbit coupling, which is left out, narrows the least direct gap by 0.59 eV, and may move the onsets by as much. The absorption at 589 nm could then be much stronger. A solar cell's efficiency could be far from this one."]}, "run_times": {"this_property": ["HSE06 single point with band energies (3 atoms, 6×6×6 k-mesh, bands at 2 k-points): 13 s on 16 vCPUs (Intel Xeon).", "r²SCAN single point with independent-particle optics, 2 runs (3 atoms, 7×7×7 k-mesh): 5 s (1 k-point for the optics, 11 empty bands) and 27 s (18 empty bands, k·p interpolation between the k-points) on 4 vCPUs (Intel Xeon).", "Together these used 5.6 vCPU-minutes."]}}